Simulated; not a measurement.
{"formula": "Au8In2Al3", "space_group": "Cmmm", "property": "optical response and colour of a metal", "method": {"name": "r²SCAN", "program": "dft", "known_error": "In our tests on 21 metals, its reflectance near 633 nm missed the measured one by 4 percentage points in the median, but by 19 to 28 in copper, TiN and AuAl₂, and in an earlier test by 38 in VN."}, "notes": ["The spectrum is that of independent particles, without local fields or spin–orbit coupling. The free electrons' damping isn't calculated, but taken as 0.1 eV. The transitions between bands are smeared by 0.1 eV, and their lifetimes, which would smooth peaks and dips, are left out.", "A reflectance is a flat surface's at normal incidence, and the colour is that of its mirror reflection in daylight. They and ε are means over polarisations. The film is free-standing and has that mean ε, and the sunlight is AM1.5G. The sphere is far smaller than the wavelength, and a value for a range is a mean over photon energy.", "r²SCAN puts the filled d bands of Au too high, so any transitions from them begin too low, in a true metal by some tenths of an eV.", "The lowest plasmon is taken as the first energy at which ε₁ rises through zero with an ε₂ under 2, or under 5 if that zero is sharp."], "structure": {"cell": {"a": 8.36, "b": 14.053, "c": 4.291}, "sites": [["Au", "4i", 0, 0.1165, 0], ["Au", "4i", 0, 0.386, 0], ["Au", "8q", 0.2399, 0.1093, 0.5], ["In", "4j", 0, 0.2515, 0.5], ["Al", "2c", 0.5, 0, 0.5], ["Al", "4g", 0.2392, 0, 0]], "relaxed_in": "r²SCAN", "starting_structure": "a calculated one from the Alexandria database"}, "values": {"unscreened_plasma_energy_of_free_electrons_eV": 6.39, "least_unscreened_plasma_energy_over_polarisations_eV": 6.04, "polarisation_of_plasmon_and_onset": "along c", "lowest_plasmon_eV": null, "interband_onset_eV": null, "reflectance_percent": {"450 nm": 78, "550 nm": 78, "633 nm": 80, "650 nm": 80}, "permittivity_at_633_nm": {"ε1": -24, "ε2": 17}, "interband_ε2": {"0.5 eV": 124, "0.75 eV": 89, "1 eV": 50, "1.25 eV": 34, "1.5 eV": 26, "2 eV": 16, "3 eV": 5.4, "5 eV": 3.1}, "plasmonic_quality_−ε1/ε2_at_633_nm": 1.4, "colour_CIELAB": {"L*": 91, "a*": 0, "b*": 1, "C*": 1}, "sunlight_absorbed_by_an_opaque_piece_percent": 18, "daylight_through_a_10_nm_film_percent": 22, "width_of_hyperbolic_range_eV": 0.0, "absorption_of_a_small_sphere_in_water_um2_per_um3": {"400 to 700 nm": 11, "700 to 1350 nm": 2.1}, "mean_interband_ε2_from_800_to_2500_nm": 60}, "ground_state": {"method": "r²SCAN", "program": "dft", "energy_above_hull_meV_per_atom": 71, "magnetic_order": "none"}, "notes_on_the_results": {"notes": ["The free electrons' plasma energy is 6.39 eV (6.0 along a, 6.1 along b and 7.0 along c). The plasmon is given for light polarised along c, where the crystal conducts best. That polarisation's ε₁ first rises through zero at 8.63 eV, but with an ε₂ of 2.5 that is too damped to count as a plasmon. With such a loss a zero counts only if its width is under a fifth of its energy, and this one's width is more than that energy. That polarisation has no plasmon up to 21 eV.", "For light polarised along c, the ε₂ of the transitions between bands is already over 1 at 0.3 eV, the lowest energy that is looked at, so no onset is given.", "At 633 nm, depending on the polarisation, it reflects 82% along a, 80% along b and 78% along c, a contrast of 4 points.", "Between 0.5 and 5 eV, a small sphere of it in water absorbs with its most prominent peak at 4.21 eV, where its cross-section for each volume is 141 μm² per μm³ and ε is −3.2 + 3.0i for the polarisation that absorbs most. The sphere's plasmon needs ε₁ near −3.5 and a small ε₂.", "From 6.01 eV to 6.66 eV, ε₁ is negative for one polarisation and positive for another. But to count as hyperbolic it has to be larger in size than ε₂ in both, and no such range is 0.05 eV wide. Within that stretch it comes nearest at 6.20 eV, where ε is −0.04 + 3.2i along a, 0.16 + 3.4i along b and −0.33 + 3.8i along c."]}, "run_times": {"this_property": ["r²SCAN single point with independent-particle optics (13 atoms, 240 k-points, 60-point k-mesh for the optics, 169 bands, k·p interpolation between the k-points): 2.8 min on 4 vCPUs (Intel Xeon)."]}}